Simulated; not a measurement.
{"material": "A free film of antipolar orthorhombic (Pbca) Hf0.5Zr0.5O2 with (211) faces, 5 layers of cations thick, at its crystal's own lattice, with 4 × (O replaced by 2 F) on each face of the cell", "series": ["A free film of antipolar orthorhombic (Pbca) Hf0.5Zr0.5O2 with (211) faces, 5 layers of cations thick, at its crystal's own lattice, with both faces ended alike. What changes is the ending.", "A free film of a compound in the phase antipolar orthorhombic (Pbca) with (211) faces, 5 layers of cations thick, at its crystal's own lattice, with 4 × (O replaced by 2 F) on each face of the cell. What changes is the compound."], "method": "Plane-wave PAW DFT in VASP 6.6.1, with static nuclei and a 600 eV cutoff, on a neutral periodic film of Zr20Hf20O72F16 with 14 Å of vacuum and a dipole correction. It was cut from the crystal's r²SCAN+rVV10 structure (indexed on a cell of 10.023, 5.238 and 5.063 Å at 90.0°, 90.0° and 90.0°), with a face of 7.286 × 12.391 Å at 88.9°. Hf and Zr fill alternate planes, which cross the film. Energies are on a 1×1 k-mesh that is shifted off Γ. Levels are on a 2×2 one with Γ, which can miss a band's edge, and so are HSE06's energies, as differences from r²SCAN+rVV10's. One-shot HSE06 is HSE06's energy and levels on r²SCAN+rVV10's orbitals, without self-consistency. There is no vibrational energy, substrate or electrode. The learned potential PET-MAD, with an electrostatic term of ours, relaxed 1976 arrangements of a face on 1 cut of the crystal, with the inside held, and then 48 whole films. It also relaxed 6 starts made from the forms that like films take at another thickness or strain, in a smaller cell or in a like compound, or from its own with Hf and Zr exchanged. With steps from PET-MAD, r²SCAN+rVV10 relaxed 4 structures, and this is the lowest that keeps the phase. The others ended +0.10, +0.14 and +0.22 eV from it. No larger cell was searched, and no other phase unless this film or a like one fell into it. Every atom was free, with no symmetry. The other functionals' values are single points on that structure and on its crystal's. By our own marks, a film keeps its phase if at most a twentieth of its middle layers' bonds break, as few are new, and as vectors they lie within 0.35 Å of the crystal's on average. A bond that moves by over 1.2 Å counts as broken.", "known_errors": ["We have no measured energy for this sort of ending.", "The crystals' ionisation energies in HSE06, one-shot or self-consistent, against 9 from photoemission on oxides and GaN: 7% off on average (our mark is 10%), and 3 are too large in size; the changes between them are 71% off (mark 50%), and 24 of 27 go the right way. This missed our marks.", "A search with twice the effort, from another seed, found a lower form, by over 0.02 J/m², in 3 of 34 films with an ending or moved ions that keep their phase. The largest gain was 0.09 J/m², or 8% of their mean surface energy.", "The records give the forms so found, but a film with no such start may have missed as much.", "In PBEsol, Quantum ESPRESSO's energies for each area differ from VASP's by 1.1% on average, in 82 of our bare films.", "On average over the 306 of our bare Hf0.5Zr0.5O2 films that had both, one-shot HSE06 differs from self-consistent HSE06 by 0.2% in the energy for each area, +0.05 eV (+0.6%) in the ionisation energy and +0.13 eV (+2.4%) in the gap."], "thickness_at_the_crystal's_density_nm": 1.47, "r²SCAN+rVV10_phase": "Of the 106 bonds that its middle has as cut, it has broken 0, and it has made 0 new. As vectors they lie 0.04 Å from the crystal's. The coordination there is 6.8. So it keeps its phase.", "energies": {"about": "The film's energy over that of its crystal and the gases, for the area of its two faces, so it's their mean. The cell takes up 16 HF and gives off 8 H2O, as free molecules at 0 K.", "surface_energy_J_per_m2": {"r²SCAN+rVV10": -0.061, "r²SCAN": -0.243, "PBEsol": -0.15, "LDA": -0.134, "one-shot HSE06": -0.19}, "the_compound's_usual_phase": "monoclinic (P2₁/c)", "the_film's_energy_over_that_phase's_crystal_and_the_gases_meV_per_cation": {"r²SCAN+rVV10": 4.4, "r²SCAN": -27.6, "PBEsol": -1.3, "LDA": -10.9, "one-shot HSE06": 1.3}, "its_own_crystal's_part_of_that_meV_per_cation": {"r²SCAN+rVV10": 21.6, "r²SCAN": 40.9, "PBEsol": 40.9, "LDA": 26.8, "one-shot HSE06": 54.8}, "coverage": "4.43 × (O replaced by 2 F) per nm²", "energy_of_the_change_from_the_bare_film_eV": {"for": "each (O replaced by 2 F)", "r²SCAN+rVV10": -2.28, "r²SCAN": -2.182, "PBEsol": -1.962, "LDA": -2.286, "one-shot HSE06": -1.946, "methods_agree_on_the_sign": "yes"}}, "r²SCAN+rVV10_stress": {"about": "The film's stress beyond its crystal's, as the mean of its two faces. It's positive where a face would shrink, and x is along the cell's first axis.", "surface_stress_N_per_m": {"xx": 2.8, "yy": 1.46, "xy": -0.96}}, "levels_eV": {"the_top's_vacuum_over_the_bottom's": {"r²SCAN+rVV10": -0.07, "r²SCAN": -0.07, "PBEsol": -0.06, "LDA": -0.06}, "about_the_edges": "Against the vacuum beside each face. The film's own edges are its last filled and first empty levels, wherever in the film they lie. The crystal's edges are those of the bulk, placed by the mean potential at the middle layers' cations, so they leave out surface states and confinement.", "the_film's_own_edges": {"r²SCAN+rVV10": {"top": {"ionisation_energy": 8.22, "electron_affinity": 3.74}, "bottom": {"ionisation_energy": 8.29, "electron_affinity": 3.81}, "gap": 4.48}, "one-shot HSE06": {"top": {"ionisation_energy": 8.98, "electron_affinity": 3.27}, "bottom": {"ionisation_energy": 9.05, "electron_affinity": 3.34}, "gap": 5.71}}, "the_crystal's_edges": {"r²SCAN+rVV10": {"top": {"ionisation_energy": 8.27, "electron_affinity": 3.79}, "bottom": {"ionisation_energy": 8.34, "electron_affinity": 3.86}, "gap": 4.48}, "one-shot HSE06": {"top": {"ionisation_energy": 9.03, "electron_affinity": 3.33}, "bottom": {"ionisation_energy": 9.1, "electron_affinity": 3.39}, "gap": 5.7}}, "change_in_the_crystal's_ionisation_energy_from_the_bare_film_as_the_faces'_mean": {"r²SCAN+rVV10": 0.82, "one-shot HSE06": 0.81, "methods_agree_on_the_sign": "yes"}}, "r²SCAN+rVV10_structure": {"about": "Coordinations are Hoppe's effective ones, with their weighted bond lengths. An anion's charge is Bader's, with its hydrogens'. A face's anions are those down to 1.2 Å under its outer layer of cations.", "space_group_within_0.05_A": "P1", "its_cut_leaves_two_like_faces": true, "the_crystal": {"coordination": 6.9, "bond_A": 2.141, "bader_charge_e": 2.67, "anions": ["8 O on 3 cations at 2.11 Å, -1.33 e", "8 O on 4 cations at 2.18 Å, -1.34 e"]}, "layers_of_cations_from_the_top": {"coordination": [6.4, 6.8, 6.8, 6.8, 6.4], "bond_A": [2.12, 2.143, 2.142, 2.144, 2.119], "bader_charge_e": [2.7, 2.67, 2.67, 2.67, 2.7]}, "spacings_between_them_A": [2.946, 2.943, 2.944, 2.945], "their_changes_from_the_crystal's_percent": [0.0, -0.1, -0.1, 0.0], "each_face's_anions_and_any_foreign_ones_inside": {"top": ["2 F on 1 cation at 1.91 Å, -0.69 e", "4 F on 2 cations at 2.15 Å, -0.76 e", "2 F on 3 cations at 2.30 Å, -0.80 e", "6 O on 3 cations at 2.13 Å, -1.30 e", "4 O on 4 cations at 2.18 Å, -1.34 e"], "bottom": ["2 F on 1 cation at 1.91 Å, -0.69 e", "4 F on 2 cations at 2.15 Å, -0.76 e", "2 F on 3 cations at 2.29 Å, -0.80 e", "6 O on 3 cations at 2.13 Å, -1.30 e", "4 O on 4 cations at 2.18 Å, -1.34 e"]}, "cell_A": [[7.286, 0.0, 0.0], [0.248, 12.388, 0.0], [0.0, 0.0, 29.7]], "fractional_positions": {"F": "0.4857 0.8835 0.7638; 0.1326 0.1188 0.7609; 0.9997 0.6106 0.7426; 0.3561 0.4972 0.7381; 0.4916 0.0907 0.7370; 0.7259 0.2553 0.7318; 0.8744 0.9866 0.7283; 0.2327 0.9609 0.7036; 0.9365 0.8043 0.2956; 0.3037 0.7712 0.2710; 0.4446 0.5100 0.2681; 0.6782 0.6700 0.2614; 0.8250 0.2609 0.2610; 0.1739 0.1517 0.2567; 0.0392 0.6477 0.2372; 0.6927 0.8803 0.2362", "O": "0.7223 0.4609 0.7211; 0.2285 0.7621 0.7200; 0.7556 0.7733 0.7187; 0.2312 0.3023 0.7168; 0.5043 0.6647 0.6826; 0.9709 0.1713 0.6792; 0.0288 0.4969 0.6748; 0.4814 0.2060 0.6701; 0.6166 0.9584 0.6680; 0.9895 0.7006 0.6650; 0.4035 0.4603 0.6556; 0.7391 0.3442 0.6511; 0.9815 0.9152 0.6417; 0.3631 0.8215 0.6326; 0.2347 0.0888 0.6319; 0.1120 0.3176 0.6294; 0.7261 0.5800 0.6272; 0.7312 0.1135 0.6215; 0.2334 0.6140 0.6182; 0.7285 0.7789 0.6060; 0.4729 0.3297 0.5857; 0.4722 0.9953 0.5785; 0.9801 0.4996 0.5784; 0.9648 0.0243 0.5701; 0.4790 0.5307 0.5692; 0.0976 0.7902 0.5655; 0.8520 0.2845 0.5643; 0.2184 0.1862 0.5572; 0.4662 0.7450 0.5416; 0.5939 0.1477 0.5321; 0.8383 0.6478 0.5315; 0.7245 0.9123 0.5304; 0.2104 0.4098 0.5282; 0.2248 0.9428 0.5217; 0.7147 0.4374 0.5183; 0.2097 0.6088 0.5080; 0.9641 0.1568 0.4904; 0.4675 0.3264 0.4808; 0.9580 0.8209 0.4772; 0.9680 0.3552 0.4714; 0.4546 0.8531 0.4692; 0.3372 0.1128 0.4672; 0.5819 0.6171 0.4655; 0.7080 0.0172 0.4578; 0.9555 0.5756 0.4422; 0.3230 0.4759 0.4349; 0.0785 0.9744 0.4320; 0.6996 0.2344 0.4304; 0.2140 0.7415 0.4293; 0.7105 0.7683 0.4206; 0.2014 0.2643 0.4206; 0.7011 0.4356 0.4126; 0.4456 0.9865 0.3924; 0.9482 0.1498 0.3806; 0.4512 0.6498 0.3776; 0.4522 0.1855 0.3723; 0.0645 0.4477 0.3686; 0.9432 0.6764 0.3678; 0.8125 0.9394 0.3665; 0.1929 0.8474 0.3571; 0.4355 0.4185 0.3489; 0.7732 0.3019 0.3429; 0.1900 0.0642 0.3342; 0.5606 0.8057 0.3301; 0.6970 0.5584 0.3293; 0.1458 0.2685 0.3239; 0.2095 0.5926 0.3199; 0.6778 0.0983 0.3167; 0.9513 0.4610 0.2817; 0.4268 0.9899 0.2806; 0.9500 0.0016 0.2797; 0.4515 0.3056 0.2775", "Zr": "0.4861 0.8328 0.7032; 0.9615 0.3507 0.6936; 0.2305 0.6067 0.6925; 0.7118 0.1029 0.6917; 0.4569 0.1695 0.5974; 0.9625 0.6677 0.5955; 0.2131 0.9298 0.5954; 0.7058 0.4280 0.5922; 0.4471 0.4973 0.4984; 0.9496 0.9938 0.4980; 0.1990 0.2567 0.4948; 0.6952 0.7578 0.4940; 0.9374 0.3218 0.3998; 0.4393 0.8236 0.3980; 0.1860 0.5846 0.3952; 0.6840 0.0825 0.3946; 0.3998 0.1555 0.3026; 0.6770 0.3976 0.2977; 0.1839 0.9194 0.2970; 0.9356 0.6262 0.2956", "Hf": "0.2434 0.1381 0.7030; 0.9963 0.8441 0.7015; 0.5027 0.3660 0.7012; 0.7806 0.6091 0.6961; 0.4960 0.6818 0.6047; 0.9945 0.1793 0.6043; 0.7416 0.9418 0.6009; 0.2431 0.4431 0.5989; 0.4858 0.0063 0.5052; 0.9810 0.5074 0.5046; 0.2308 0.7716 0.5009; 0.7336 0.2680 0.5006; 0.4735 0.3361 0.4076; 0.9681 0.8337 0.4036; 0.2179 0.0971 0.4032; 0.7227 0.5959 0.4015; 0.4674 0.6604 0.3075; 0.9503 0.1566 0.3068; 0.2180 0.4145 0.3062; 0.6951 0.9309 0.2968"}}, "run_times": ["a crystal's r²SCAN+rVV10 relaxation in VASP, with steps from PET-MAD, 2 runs (12 to 24 atoms): 255 to 776 s each on 16 vCPUs (AMD EPYC).", "a search of the faces with the learned potential PET-MAD, 5 runs (120 to 128 atoms): 695 to 2,247 s each on 16 vCPUs (AMD EPYC, Intel Xeon).", "a film's r²SCAN+rVV10 relaxation in VASP, with steps from PET-MAD, 5 runs (120 to 128 atoms): 855 to 1,501 s each on 32 vCPUs (AMD EPYC, Intel Xeon).", "relaxations with the learned potential PET-MAD, 4 runs (120 to 128 atoms): 48 to 111 s each on 8 vCPUs (AMD EPYC, Intel Xeon).", "a film's single points in VASP, in r²SCAN+rVV10, r²SCAN, PBEsol and the LDA, with Bader's charges by critic2, 2 runs (120 to 128 atoms): 1,688 to 2,252 s each on 32 vCPUs (AMD EPYC).", "a film's one-shot HSE06 single point in VASP, after one in r²SCAN+rVV10, 2 runs (120 to 128 atoms): 4,429 to 5,508 s each on 32 vCPUs (AMD EPYC).", "a crystal's single points in VASP, in r²SCAN+rVV10, r²SCAN, PBEsol and the LDA, with Bader's charges by critic2 (24 atoms): 374 s on 8 vCPUs (AMD EPYC).", "a crystal's one-shot HSE06 single point in VASP, after one in r²SCAN+rVV10, 2 runs (24 atoms): 281 to 952 s each on 16 vCPUs (AMD EPYC, Intel Xeon).", "a crystal's single points in VASP, in r²SCAN+rVV10, r²SCAN, PBEsol and the LDA, with Bader's charges by critic2, 2 runs (12 to 24 atoms): 322 to 505 s each on 16 vCPUs (AMD EPYC).", "a crystal's one-shot HSE06 single point in VASP, after one in r²SCAN+rVV10 (12 atoms): 210 s on 8 vCPUs (AMD EPYC).", "a molecule's r²SCAN+rVV10 relaxation in VASP, and its single points in the other functionals, 2 runs (2 to 3 atoms): 457 to 496 s each on 16 vCPUs (AMD EPYC)."]}